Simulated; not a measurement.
{"formula": "NaZnGaBr4", "space_group": "P2_1/m", "property": "relaxed structure and formation energy", "method": {"name": "r²SCAN+rVV10", "program": "dft"}, "notes": ["A learned potential took the relaxation's first steps, and DFT finished it. No distortion of lower symmetry was looked for, except any that an order of spins or orbitals brings, so the crystal may be unstable against one.", "The hull is built from a list of measured and predicted phases of these elements, in the same method. Most of those were relaxed by a learned potential and then loosely by DFT, which in a few left the potential's cell as it was.", "A label such as Br1 counts that element's sites, in the structure's order.", "The formation energy is relative to bcc Na, hcp Zn, α-Ga and solid Br₂.", "Our list of phases has no other structure of this formula, so none was compared.", "The gap of a halide in r²SCAN+rVV10 is typically 25 to 35% too narrow, by our tests."], "values": {"formation_energy_eV_per_atom": -1.063, "energy_above_hull_meV_per_atom": 78, "cohesive_energy_eV_per_atom": 2.75, "band_gap_eV": 3.42, "gap_is_direct": false, "least_direct_gap_eV": 3.7, "density_g_per_cm3": 4.01, "volume_Å3_per_atom": 28.29, "magnetic_order": "none", "dimensions_of_bonding": 3, "is_polar": false, "nearest_neighbours_Å": {"Zn–Br": 2.37, "Na–Br": 2.96, "Ga–Br": 2.97}, "neighbours": {"Na": "6 Br (2 at 2.96, 2 at 3.07 and 2 at 3.08 Å) [NaBr₆ trigonal prism]", "Zn": "4 Br (1 at 2.37, 1 at 2.40 and 2 at 2.42 Å) [ZnBr₄ tetrahedron, angles 100 to 112°]", "Ga": "6 Br at 2.97 to 3.30 Å [GaBr₆ trigonal prism; 2 more Br at 3.86 Å]", "Br1": "1 Zn at 2.37 Å, 1 Na at 2.96 Å and 1 Ga at 3.16 Å", "Br2": "1 Zn at 2.40 Å, 1 Na at 2.96 Å and 1 Ga at 2.97 Å", "Br3": "1 Zn at 2.42 Å, 2 Na at 3.07 and 3.08 Å and 2 Ga at 3.11 and 3.30 Å"}, "shortest_distances_of_other_pairs_Å": {"Na–Zn": 3.55, "Zn–Ga": 3.78}, "lowest_mixture_of_other_formulas": [{"formula": "NaGaBr3", "space_group": "P2_1/m", "share_of_atoms": 0.357, "formation_energy_eV_per_atom": -1.26, "structure_is_by_analogy": true}, {"formula": "ZnBr2", "space_group": "I4_1/acd", "share_of_atoms": 0.321, "formation_energy_eV_per_atom": -1.011, "structure_is_from": "the Materials Project"}, {"formula": "Na2ZnBr4", "space_group": "Pnma", "share_of_atoms": 0.25, "formation_energy_eV_per_atom": -1.464, "structure_is_from": "the Materials Project"}, {"formula": "Ga", "share_of_atoms": 0.071}], "energy_above_that_mixture_meV_per_atom": 78}, "structure": {"cell": {"a": 6.948, "b": 7.258, "c": 8.222, "beta": 107.19}, "sites": [["Na", "2e", 0.2295, 0.25, 0.0639], ["Zn", "2e", 0.7642, 0.25, 0.1901], ["Ga", "2e", 0.231, 0.25, 0.5697], ["Br", "2e", 0.5688, 0.25, 0.3832], ["Br", "2e", 0.5554, 0.25, 0.8993], ["Br", "4f", 0.002, 0.0055, 0.7616]], "relaxed_in": "r²SCAN+rVV10", "before_relaxation": {"source": "a calculated one from the Alexandria database", "space_group": "P2_1/m", "cell": {"a": 7.193, "b": 7.548, "c": 8.413, "beta": 106.61}, "sites": [["Na", "2e", 0.2228, 0.25, 0.0602], ["Zn", "2e", 0.7506, 0.25, 0.188], ["Ga", "2e", 0.2352, 0.25, 0.5824], ["Br", "2e", 0.5475, 0.25, 0.3702], ["Br", "2e", 0.5524, 0.25, 0.8994], ["Br", "4f", 0.0214, 0.0003, 0.7639]]}}, "notes_on_the_results": {"notes": ["Through its 6 Br, Na shares faces with 2 Ga, edges with 2 Na and 2 Zn, and corners with 2 Zn and 4 Ga. Through its 4 Br, Zn shares edges with 2 Na and 1 Ga, and corners with 2 Na and 4 Ga. Through its 6 Br, Ga shares faces with 2 Na, edges with 1 Zn and 2 Ga, and corners with 4 Na and 4 Zn.", "No moments survive from a start with parallel spins.", "The band gap is indirect, from a point near k = (0, 0.27, 0.49) to a point near k = (0.34, 0, −0.01). The least direct gap lies at the zone-boundary point k = (0, 0, 0.5). Here k is in the reciprocal axes of the conventional cell."], "on_the_method": {"known_error": "On compounds with a large volume per atom in our tests, it missed measured formation enthalpies by 0.06 eV per atom and volumes by 1.7% on average. Its competing phases and elements may have used any of our builds. Put on one zero, their energies agreed within 0.13 meV per atom in nine of ten, but about one magnetic run in fifty ended in another state."}}, "run_times": {"relaxation_and_ground_state": ["The learned potential PET-MAD, first guess at the structure, which DFT may not use (14 atoms): 12 s on 4 vCPUs (AMD EPYC).", "r²SCAN+rVV10 single point (14 atoms, 24 k-points, spin-polarised): 20 s on 4 vCPUs (Intel Xeon).", "r²SCAN+rVV10 relaxation, 2 runs (14 atoms): 12 s (96 k-points, 2 steps) and 15 s (24 k-points, 9 steps) on 16 vCPUs (Intel Xeon).", "r²SCAN+rVV10 single point with band energies, 2 runs (14 atoms, 24 k-points): 10 s (bands at 57 k-points) and 13 s (bands at 86 k-points) on 16 vCPUs (Intel Xeon).", "r²SCAN+rVV10 single point with band energies (14 atoms, 24 k-points, bands at 17 k-points): 11 s on 4 vCPUs (Intel Xeon).", "Together these used 16 vCPU-minutes."]}}